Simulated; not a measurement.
{"molecule": "MoCp(NO)", "what": "The cross section and rate for the ionisation of (cyclopentadienyl)(nitrosyl)molybdenum by electrons, with its polarisability, in the gas", "formula": "C5H5MoNO", "ligands": {"Cp": "cyclopentadienyl", "NO": "nitrosyl"}, "about": "Each species is calculated as one molecule in vacuum, in its lowest form found. Molecules are chosen to fill series, and some have never been made.", "series": ["The ions of Mo(NO)X, in the gas", "The ions of MoCp(CO)ₙ(NO), in the gas"], "method": {"structure": "The lowest form found of the neutral, a triplet, from starts that the learned potential OrbMol-v2 proposed. It was relaxed in ωB97X-D3(BJ), in PySCF.", "cross_section": "The binary-encounter-Bethe (BEB) model of Kim and Rudd (Phys. Rev. A 50, 3954), a formula with no fitted constant, on the binding and kinetic energies of Hartree–Fock orbitals from PySCF 2.15.1. Those are in def2-TZVP. The level with the largest share (82%) of the orbital that ωB97X-D3(BJ)'s ion lacks is moved to ωB97M-V's vertical ionisation energy, as is any that lies above that, and the others keep Hartree–Fock's energies, which are often too deep. The rates depend strongly on those levels, so they're rougher than the peak. It's the total over all the ions that a collision gives, but leaves out excitation followed by autoionisation. Orbitals of like energies are listed together. Atoms beyond Ne have that basis uncontracted, and SBKJC core potentials, after Huo and Kim (Chem. Phys. Lett. 319, 576). Ionisation from those cores is left out.", "on_G₀W₀'s_levels": "The same sum, on ωB97X-D3(BJ)'s orbitals in that basis, with their binding energies from PySCF's G₀W₀ (density-fitted, by analytic continuation), and with no level moved. Each estimates a band of the photoelectron spectrum, without spin–orbit coupling, though beyond about 20 eV a real band often breaks up into satellites. Levels that DFT puts deeper than 40 eV only keep DFT's energies, and are marked so. A level's make-up is Löwdin's, in the free atoms' orbitals. Each spin has levels of its own, which only roughly stand for the ion's multiplets.", "dipole_and_polarisability": "ωB97M-V without its VV10 term, in PySCF, with all electrons in x2c-TZVPPall and diffuse functions. The polarisability is the electronic part alone, from the dipole in small static fields."}, "checks_against_measurements": ["On 1 measured peak cross section of a transition metal's compound, BEB on Hartree–Fock's levels is off by 0.30 Å² (2.0%), but that is too few to judge. BEB on G₀W₀'s levels is off by 9.7%.", "The rates, and the cross sections away from the peak, aren't checked.", "On 23 measured first photoelectron bands of transition metals' compounds (mostly closed shells), G₀W₀ is off by a mean of 0.25 eV (2.6%) and at most 0.7 eV, which passes the limit of 5% that was set beforehand. Their deeper levels aren't checked.", "On 16 measured polarisabilities (of hydrides, halides, three metallocenes and OsO4), ωB97M-V is off by a mean of 0.31 Å³ (3.6%), which passes the limit of 6% that was set beforehand, as do its trends. It had no case like this one, so this counts as unchecked."], "doubts": ["Some of these results are doubtful; see the notes after them."], "vertical_ionisation_energy_eV": {"ωB97M-V": 6.62, "PBE0-D3(BJ)": 6.63, "r²SCAN-D4": 6.61, "B2GP-PLYP-D3(BJ)": 6.58, "CCSD(T)": 6.74}, "Hartree–Fock_orbitals_[binding_eV,kinetic_eV,electrons]": [[7.1, 40.9, 1, "moved to the ionisation energy"], [9.4, 45.7, 1], [9.5, 37.4, 1], [9.8, 48.2, 2], [10.0, 46.0, 2], [10.3, 51.9, 1], [10.6, 45.1, 1], [11.6, 42.2, 1], [14.0, 44.0, 1], [14.3, 46.6, 1], [14.9, 33.3, 4], [14.9, 36.7, 2], [15.7, 34.0, 4], [16.8, 60.2, 1], [17.7, 65.0, 1], [18.1, 54.6, 2], [19.8, 26.3, 2], [20.7, 35.7, 4], [22.0, 69.1, 1], [25.7, 74.5, 1], [26.8, 41.4, 4], [32.4, 38.7, 2], [38.4, 72.1, 1], [40.5, 75.7, 1], [46.1, 51.0, 1], [47.1, 50.1, 1], [48.3, 48.6, 1], [53.1, 49.1, 3], [78.9, 32.9, 1], [83.5, 32.3, 1], [306.3, 435.9, 10], [424.8, 602.0, 2], [559.3, 794.5, 2]], "BEB_cross_section_Å²": {"8 eV": 0.207, "10 eV": 0.593, "12 eV": 1.69, "15 eV": 3.39, "20 eV": 6.85, "30 eV": 12.2, "50 eV": 16.9, "70 eV": 18.0, "100 eV": 17.8, "200 eV": 14.5, "500 eV": 8.66, "1000 eV": 5.29}, "its_peak": {"eV": 78, "Å²": 18.1}, "BEB_rate_coefficient_for_Maxwellian_electrons_m³_per_s": {"kT = 2 eV": {"value": 9.6e-16, "with_the_methods'_highest_and_lowest_ionisation_energies": [9.1e-16, 9.7e-16]}, "kT = 3 eV": {"value": 5.4e-15, "with_the_methods'_highest_and_lowest_ionisation_energies": [5.3e-15, 5.5e-15]}, "kT = 5 eV": {"value": 2.8e-14, "with_the_methods'_highest_and_lowest_ionisation_energies": [2.8e-14, 2.8e-14]}, "kT = 10 eV": {"value": 1.3e-13, "with_the_methods'_highest_and_lowest_ionisation_energies": [1.3e-13, 1.3e-13]}}, "on_G₀W₀'s_levels": {"G₀W₀_levels_[binding_eV,kinetic_eV,electrons,make-up]": [[6.7, 48.0, 1, "35% Mo 4d, 28% C 2p"], [7.3, 55.4, 1, "37% O 2p, 34% Mo 4d"], [7.7, 47.8, 1, "80% Mo 4d"], [7.8, 56.8, 1, "40% Mo 4d, 39% O 2p"], [8.0, 51.6, 2, "73% Mo 4d"], [9.6, 33.9, 3, "79% C 2p"], [10.1, 36.8, 1, "66% C 2p, 29% Mo 4d"], [13.6, 36.4, 6, "77% C 2p"], [13.9, 33.5, 2, "70% C 2p"], [14.0, 47.7, 2, "40% N 2p, 38% O 2p"], [14.2, 36.2, 2, "65% C 2p, 24% H 1s"], [14.3, 51.4, 2, "46% O 2p, 45% N 2p"], [15.2, 62.8, 2, "40% O 2p"], [17.9, 26.6, 2, "55% C 2p, 29% H 1s"], [18.4, 36.6, 4, "48% C 2p, 25% C 2s"], [19.9, 73.2, 1, "36% N 2s, 22% O 2s"], [20.4, 74.6, 1, "37% N 2s, 23% O 2s"], [22.9, 42.1, 4, "55% C 2s, 29% C 2p"], [27.3, 39.3, 2, "62% C 2s, 24% C 2p"], [33.3, 75.0, 2, "48% O 2s, 26% N 2s"], [43.5, 50.2, 2, "98% Mo 4p", "DFT's"], [45.2, 49.4, 3, "97% Mo 4p", "DFT's"], [45.7, 49.1, 1, "95% Mo 4p", "DFT's"], [71.7, 33.0, 2, "96% Mo 4s", "DFT's"], [280.3, 435.4, 10, "99% C 1s", "DFT's"], [394.5, 601.4, 2, "100% N 1s", "DFT's"], [523.1, 793.8, 2, "100% O 1s", "DFT's"]], "BEB_cross_section_Å²": {"8 eV": 0.284, "10 eV": 1.48, "12 eV": 3.05, "15 eV": 5.47, "20 eV": 9.95, "30 eV": 16.2, "50 eV": 21.1, "70 eV": 22.2, "100 eV": 21.5, "200 eV": 17.2, "500 eV": 10.1, "1000 eV": 6.16}, "its_peak": {"eV": 72, "Å²": 22.2}, "BEB_rate_coefficient_for_Maxwellian_electrons_m³_per_s": {"kT = 2 eV": 1.7e-15, "kT = 3 eV": 9e-15, "kT = 5 eV": 4.2e-14, "kT = 10 eV": 1.8e-13}, "agreement": "Its first level, at 6.65 eV, is 1% above ωB97M-V's vertical ionisation energy. Its peak is 22% above that on Hartree–Fock's levels, and its rate at kT = 3 eV is 66% above theirs."}, "in_ωB97M-V": {"dipole_moment_D": 4.39, "mean_polarisability_Å³": 16.9}, "atoms_in_ωB97X-D3(BJ)_Å": "Mo 0.000 0.000 0.000; C 1.493 -1.673 -0.441; C 1.766 -0.699 -1.442; C 2.229 0.479 -0.790; C 2.293 0.226 0.609; C 1.820 -1.098 0.835; H 1.142 -2.691 -0.608; H 1.636 -0.829 -2.517; H 2.518 1.408 -1.283; H 2.635 0.924 1.374; H 1.759 -1.607 1.796; N -1.410 -0.781 0.735; O -2.323 -1.349 1.242", "notes_on_the_results": {"doubts": ["The methods disagree on the spin of MoCp(NO): the singlet is lower in B2GP-PLYP-D3(BJ), by up to 0.89 eV. The relaxed MoCp(NO) is taken as the triplet in every method.", "In ωB97M-V, MoCp(NO) is a mixture of spins (⟨S²⟩ is 2.17, against 2.00 for a pure triplet), and no energy is corrected for that.", "In ωB97M-V, MoCp(NO)⁺ at the neutral's structure is a mixture of spins (⟨S²⟩ is 1.41, against 0.75 for a pure doublet), and no energy is corrected for that."]}, "run_times": ["ωB97X-D3(BJ) relaxations of a neutral species, with its vibrations, and its single points in four functionals and with spin–orbit coupling, and its ions at that structure, its Hartree–Fock orbitals and its dipole in small fields, in PySCF (13 atoms): 2,526 s on 8 vCPUs (AMD EPYC).", "ωB97X-D3(BJ) single points of a neutral and its cation, with the neutral's Hartree–Fock orbitals and G0W0 levels, in PySCF (13 atoms): 235 s on 8 vCPUs (AMD EPYC)."]}